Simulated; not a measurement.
{"formula": "ScPaSe4", "space_group": "C2/m", "property": "band gap", "method": {"name": "HSE06, without phonons or spin–orbit coupling, but for the values that name the coupling", "program": "dft", "known_error": "In our three tests on gaps that end in an empty f level, HSE06 without spin–orbit coupling lay 0 to 1.1 eV above the measured optical gap."}, "notes": ["The change that spin–orbit coupling makes to the gap is from HSE06 made self-consistent with it.", "Coordinates of k are in the reciprocal axes of the conventional cell.", "The remaining notes are on the crystal's structure and ground state.", "Few compounds of Pa have been made, so a missing competing phase is likelier than usual."], "values": {"band_gap_eV": 1.96, "gap_type": "direct", "valence_top_at": "zone-boundary point k = (1, 0, −0.5)", "conduction_bottom_at": "zone-boundary point k = (1, 0, −0.5)", "least_direct_gap_eV": 1.96, "band_gap_with_spin_orbit_eV": 1.82, "gap_type_with_spin_orbit": "indirect", "least_direct_gap_with_spin_orbit_eV": 1.9}, "structure": {"cell": {"a": 14.081, "b": 4.045, "c": 6.788, "beta": 119.09}, "sites": [["Sc", "2a", 0, 0, 0], ["Pa", "2d", 0, 0.5, 0.5], ["Se", "4i", 0.1251, 0, 0.7967], ["Se", "4i", 0.38, 0, 0.7167]], "relaxed_in": "r²SCAN+rVV10", "starting_structure": "a calculated one from the Alexandria database"}, "ground_state": {"method": "r²SCAN+rVV10", "program": "dft", "energy_above_hull_meV_per_atom": 22, "band_gap_eV": 1.15, "band_gap_with_spin_orbit_eV": 1.02, "magnetic_order": "none"}, "notes_on_the_results": {"notes": ["The conduction bands are as low at the zone-boundary point k = (0.5, 0.5, 0), to within 0.01 eV."]}, "run_times": {"this_property": ["HSE06 single point with band energies, 2 runs (6 atoms): 40 s (36 k-points, bands at 1 k-point) and 69 s (108 k-points, bands at 4 k-points) on 16 vCPUs (Intel Xeon).", "HSE06+SOC single point with band energies (6 atoms, 36 k-points, bands at 1 k-point): 2.9 min on 16 vCPUs (Intel Xeon).", "Together these used 75 vCPU-minutes."]}}